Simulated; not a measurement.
{"formula": "Nb2MoO8", "space_group": "P1", "property": "point defect", "of": {"defect": "N on O's site", "site": ["O", "1a", 0.238, 0.5828, 0.6315]}, "method": {"name": "HSE06 supercell at one k-point, with the atoms held where r²SCAN left them after a search in PBEsol, and corrected for its size", "program": "VASP 6.6.1, with our DFT code for the band gap and the permittivities, and pydefect 0.10.1 for the correction"}, "notes": ["VASP then ran HSE06 on six of the defect's structures and on the perfect cell, with the atoms held. Those are the states that were stable in r²SCAN or might become so, and the hybrid hasn't tested any other charge. The valence-band top is the perfect cell's highest level, moved by r²SCAN's step from its k-point to the true top, and the gap of 3.3 eV is HSE06's by our DFT code.", "In such a compound of Mo and Nb, HSE06's gap may be too wide as well as too narrow, and the levels' depths err with it.", "The remaining notes are on the crystal's structure and ground state.", "The gap in r²SCAN is typically 20 to 30% too narrow, by our tests."], "caution": "Some of these results are doubtful; see the notes after them.", "values": {"host_band_gap_eV": 3.29, "stable_charges": [3, -1], "further_charges_may_be_stable": true, "transition_levels": [{"charges": "+3/-1", "above_valence_band_eV": 1.51, "below_conduction_band_eV": 1.78}]}, "structure": {"cell": {"a": 3.855, "b": 3.982, "c": 10.274, "alpha": 89.59, "beta": 79.19, "gamma": 89.85}, "sites": [["Nb", "1a", 0, 0, 0], ["Nb", "1a", 0.3686, 0.1323, 0.2625], ["Mo", "1a", 0.2764, 0.1532, 0.6317], ["O", "1a", 0.1059, 0.0658, 0.8135], ["O", "1a", 0.238, 0.5828, 0.6315], ["O", "1a", 0.2877, 0.0742, 0.4492], ["O", "1a", 0.3681, 0.5784, 0.2603], ["O", "1a", 0.4761, 0.0607, 0.0486], ["O", "1a", 0.7226, 0.0939, 0.6315], ["O", "1a", 0.8936, 0.072, 0.2135], ["O", "1a", 0.9983, 0.5542, 0.0014]], "relaxed_in": "r²SCAN", "starting_structure": "a calculated one from the Alexandria database"}, "ground_state": {"method": "r²SCAN", "program": "our DFT code", "energy_above_hull_meV_per_atom": 14, "magnetic_order": "none"}, "notes_on_the_results": {"notes": ["Charges from +3 to −1 were calculated, in a supercell of 88 atoms whose images lie 11.1 Å apart. There, at one mean-value k-point, away from Γ, VASP relaxed 20 defect structures with PBEsol, and then, with r²SCAN, the best at each charge that the defect held. A relaxation stops, often at its first step in the second functional, once it is predicted to gain under 4 meV more in the first or 8 meV in the second, and that gain is counted. One that runs out of steps may have up to 50 meV left. The size correction (after Kumagai and Oba) uses a static permittivity of 11 to 36 by axis. Of three sites it is on the one that is lowest at a charge of −1, by 0.28 and 0.97 eV in PBEsol. Its other charges were started only there, and on another site its levels may differ. Of the eight sites that O has, only three were calculated.", "As the Fermi level rises through the gap, the defect's charge goes from +3 to −1. (+3/−1) lies 1.51 eV above the valence-band top and 1.78 eV below the conduction-band bottom. It takes more than one electron at once (negative U), and there the charge +2 lies 0.36 eV higher, +1 lies 0.41 eV higher and 0 lies 0.44 eV higher.", "Counting from the valence-band top, the study from r²SCAN's energies, in the same gap, has (+3/−1) at 1.50 eV.", "At a charge of −1, it has 1 Mo at 1.68 Å, where O had 1 Mo at 1.72 Å. At a charge of +3, it has 1 O at 1.21 Å, where O had 1 Mo at 1.72 Å (of which 1 Mo is now 2.35 Å away), and one O atom has moved 1.5 Å towards the defect's site.", "At a charge of +3, HSE06 leaves a force of 1.2 eV/Å, net of any in the perfect cell, on an atom, so that state might gain up to some tenths of an eV by relaxing.", "No charge more positive than +3 was calculated, though it may reach one, so a level may be missing. Only the nearest neighbours are listed, so longer bonds may be left out."], "on_the_method": {"known_error": "Only two deep acceptors' levels were checked, which were 0.06 and 0.13 eV deeper than measured."}}, "run_times": {"this_property": ["Our DFT code, r²SCAN single point (11 atoms, 60 k-points): 9 s on 4 vCPUs (AMD EPYC).", "Our DFT code, HSE06 single point with band energies (11 atoms, 60 k-points, bands at 4 k-points): 82 s on 16 vCPUs (AMD EPYC).", "Our DFT code, r²SCAN single point with band energies (11 atoms, 128 k-points, bands at 4 k-points): 18 s on 4 vCPUs (AMD EPYC).", "Our DFT code, r²SCAN DFPT Γ-point phonons, permittivity and Born charges with their ground state (11 atoms, 112 k-points, further k-points of its own for the field's response): 43 s on 16 vCPUs (AMD EPYC).", "pydefect, finite-size charge corrections, 34 runs: 2 to 5 s each on 4 vCPUs (AMD EPYC), summing to 95 s.", "Its runs, timed or not, include those on the perfect crystal, and the semilocal search for the defect's structures."]}}